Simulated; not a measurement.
{"formula": "Sr6Bi2Al12O27", "space_group": "R3", "property": "refractive index and optical absorption", "method": {"name": "r²SCAN by independent particles, moved to HSE06's gap, without excitons, local fields, phonons or spin–orbit coupling", "program": "dft", "known_error": "In our tests on 54 crystals with direct gaps over 1.2 eV, it missed the refractive index measured below the gap by 3% on average, while Abbe numbers were about a quarter too high, and absorption near the edge was often only half the measured."}, "notes": ["If p, d or f levels of Bi form a band edge, spin–orbit coupling mixes them, which can brighten a weak or forbidden transition, though not one that parity forbids, and can shrink the spread between polarisations.", "The onsets share the error of HSE06's gap. In our tests on 56 compounds of Tl, Pb or Bi, HSE06 without spin–orbit coupling missed the measured gap by 0.5 eV on average, and was usually too wide.", "Coordinates of k are in the reciprocal axes of the conventional cell.", "The remaining notes are on the crystal's structure and ground state.", "With spin–orbit coupling a gap in r²SCAN is usually too narrow, so it needn't be nearer the real one than the gap without."], "caution": "Some of these results are doubtful; see the notes after them.", "structure": {"cell": {"a": 17.777, "c": 7.138}, "sites": [["Sr", "9b", 0.0815, 0.5201, 0], ["Sr", "9b", 0.1923, 0.7762, 0.8184], ["Bi", "3a", 0, 0, 0.0124], ["Bi", "3a", 0, 0, 0.4345], ["Al", "9b", 0.0202, 0.2809, 0.9578], ["Al", "9b", 0.0721, 0.686, 0.1866], ["Al", "9b", 0.0775, 0.878, 0.7805], ["Al", "9b", 0.1959, 0.0772, 0.7059], ["O", "9b", 0.0138, 0.7322, 0.2828], ["O", "9b", 0.0287, 0.1475, 0.6342], ["O", "9b", 0.0554, 0.593, 0.3053], ["O", "9b", 0.062, 0.3841, 0.8606], ["O", "9b", 0.0765, 0.5147, 0.6252], ["O", "9b", 0.0912, 0.0027, 0.2268], ["O", "9b", 0.1303, 0.391, 0.5082], ["O", "9b", 0.1499, 0.1226, 0.8608], ["O", "9b", 0.1836, 0.7649, 0.1881]], "relaxed_in": "r²SCAN", "starting_structure": "a calculated one from the Materials Project"}, "values": {"refractive_index_at_long_wavelengths": 1.74, "electronic_permittivity": 3.04, "refractive_index_at_589_nm": 1.77, "refractive_index_at_589_nm_by_polarisation": {"across c": 1.77, "along c": 1.78}, "birefringence_at_long_wavelengths": 0.016, "birefringence_at_589_nm": 0.016, "abbe_number": 38, "onset_of_direct_absorption_at_1_per_μm_eV": 5.25, "onset_above_band_gap_eV": 0.49, "onset_of_direct_absorption_at_10_per_μm_eV": 5.39, "direct_absorption_at_589_nm_per_μm": 0, "efficiency_of_an_ideal_solar_cell_0.5_μm_thick_by_direct_absorption_percent": 0.0}, "ground_state": {"method": "r²SCAN", "program": "dft", "energy_above_hull_meV_per_atom": 0, "magnetic_order": "none"}, "notes_on_the_results": {"notes": ["Every transition is moved up by 0.74 eV, which makes the least direct gap 4.76 eV, as in HSE06. That is also its band gap.", "The transition across r²SCAN's least direct gap, at the zone-boundary point k = (0.5, 0.5, 0), is forbidden or nearly so: its Kane energy 2|p|²/m is under 0.01 eV. The first transition at that point whose mean Kane energy is 1 eV or more lies 0.59 eV higher.", "Direct absorption that is under 1 per μm, but can still matter in a thick piece, begins at the least direct gap of 4.76 eV.", "Some polarisation reaches 1 per μm at 5.19 eV, and at 5.66 eV all of them do, a spread of 0.47 eV. By axis, it is first reached at 5.19 eV across c and 5.66 eV along c.", "Up to 12 eV, the mean ε₂, smoothed by 0.1 eV, has peaks of 1.4 at 5.6 eV, 3.0 at 6.1 eV, 2.4 at 7.5 eV and 2.9 at 10.7 eV.", "Spin–orbit coupling, which is left out, narrows the least direct gap by 0.55 eV, and may move the onsets by as much.", "The remaining notes are on the crystal's structure and ground state.", "The ground state's band edges weren't searched for again with spin–orbit coupling, so its gap with that may be too wide.", "Without spin–orbit coupling, a wide gap in r²SCAN of an oxide of Bi is typically within about 10% of the measured edge of absorption."]}, "run_times": {"this_property": ["HSE06 single point with band energies (47 atoms, 3×3×3 k-mesh, bands at 3 k-points): 68 s on 32 vCPUs (AMD EPYC).", "r²SCAN single point with independent-particle optics (47 atoms, 32 k-points, 313 bands, k·p interpolation between the k-points): 68 s on 16 vCPUs (AMD EPYC).", "r²SCAN single point with independent-particle optics (47 atoms, 32 k-points, 1 k-point for the optics, 110 empty bands): 31 s on 16 vCPUs (AMD EPYC).", "Together these used 63 vCPU-minutes."]}}